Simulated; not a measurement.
{"formula": "Ca2AuSb", "space_group": "Fm-3m", "property": "point defect", "of": {"defect": "Au vacancy"}, "method": {"name": "r²SCAN+rVV10 supercell at one k-point, searched from several starting structures in PBEsol, corrected for its size, and set against HSE06's band edges", "program": "VASP 6.6.1, with our DFT code for the band edges and the permittivity, and pydefect 0.10.1 for the correction"}, "notes": ["The remaining notes are on the crystal's structure and ground state.", "The ground state's two gaps alone don't show whether spin–orbit coupling has inverted the bands.", "Without spin–orbit coupling, a narrow gap in r²SCAN+rVV10 of a compound of Sb, Te, Hg or Tl can be too wide as well as too narrow.", "With spin–orbit coupling a gap in r²SCAN+rVV10 is usually too narrow, unless the bands are inverted, so it needn't be nearer the real one than the gap without."], "caution": "Some of these results are doubtful; see the notes after them.", "values": {"host_band_gap_eV": 0.36, "stable_charges": [1, 0], "transition_levels": [{"charges": "+1/0", "above_valence_band_eV": 0.36, "below_conduction_band_eV": 0.0, "kind": "shallow donor"}], "formation_energy_with_fermi_level_at_valence_band_top_eV": {"+1": 0.44, "0": 0.8}, "formation_energy_with_fermi_level_in_mid_gap_eV": 0.62, "growth_for_these_energies": {"favours_the_defect": "most", "chemical_potentials_from_elements_at_0_K_eV": {"Au": -0.42}, "in_equilibrium_with": ["the phases into which the crystal would decompose, in its place", "solid CaAu₂ from the Materials Project", "solid Ca₃Au₅ from Alexandria"]}, "opposite_growth": {"chemical_potentials_from_elements_at_0_K_eV": {"Au": -0.34}, "in_equilibrium_with": ["the phases into which the crystal would decompose, in its place", "solid CaAu₂ from the Materials Project", "solid Ca₅AuSb₃ from our own calculations", "solid CaAuSb from OQMD"], "adds_to_formation_energy_eV": 0.08}}, "structure": {"cell": {"a": 7.446}, "sites": [["Ca", "8c", 0.25, 0.25, 0.25], ["Au", "4a", 0, 0, 0], ["Sb", "4b", 0.5, 0.5, 0.5]], "relaxed_in": "r²SCAN+rVV10", "starting_structure": "a calculated one from the Open Quantum Materials Database"}, "ground_state": {"method": "r²SCAN+rVV10", "program": "our DFT code", "energy_above_hull_meV_per_atom": 43, "magnetic_order": "none"}, "notes_on_the_results": {"notes": ["Charges from +3 to −1 were calculated, in a supercell of 48 atoms whose images lie 10.5 Å apart. There, at one mean-value k-point, away from Γ, VASP relaxed ten defect structures with PBEsol, and then, with r²SCAN+rVV10, the best at each charge that the defect held. A relaxation stops, often at its first step in the second functional, once it is predicted to gain under 4 meV more in the first or 8 meV in the second, and that gain is counted. One that runs out of steps may have up to 50 meV left. The size correction (after Kumagai and Oba) uses a static permittivity of 47. Across a direct gap of only 0.50 eV that permittivity may be too large, and so the correction too small.", "Aligned by the mean electrostatic potential, HSE06's valence-band top lies 0.06 eV above r²SCAN+rVV10's, and its conduction-band bottom 0.04 eV below r²SCAN+rVV10's, whose gap is 0.46 eV with the supercell's settings. These values leave out spin–orbit coupling, which narrows the ground state's gap by 0.38 eV. Unless it is said below, a deep level stays put while those edges move, so its depth changes by that edge's shift.", "The level (+1/0) is shallow: no deeper state of its electron was found by a search that began in PBEsol, and a hydrogen-like model with a calculated band mass of 0.38 free-electron masses binds it by under 0.01 eV.", "At a charge of +1, its 8 nearest Ca (at first 3.22 Å away) move about 0.1 Å outwards, and its 6 nearest Sb (at first 3.72 Å away) move about 0.1 Å inwards.", "These energies put the crystal 43 meV per atom above its competing phases of other formulas, so it is taken as level with them, which narrows the chemical potentials' range or fixes them.", "The remaining notes are on the crystal's structure and ground state.", "Another structure of this formula, one from our own calculations in space group P2_1/m, lies 42 meV per atom below the crystal."], "on_the_method": {"known_error": "This sort of defect wasn't checked systematically, but donors' levels deeper than 0.1 eV were 0.4 eV from measured ones on average, and anion vacancies' 0.6 eV; formation energies were 0.5 eV off for Schottky and Frenkel pairs, nearly all in halides, and a like calculation of neutral oxygen vacancies was 0.8 eV off."}}, "run_times": {"this_property": ["Our DFT code, r²SCAN single point, 2 runs (4 atoms): 5 s (5×5×5 k-mesh) and 6 s (7×7×7 k-mesh) on 4 vCPUs (AMD EPYC).", "Our DFT code, r²SCAN single point with band energies, 4 runs (4 atoms, 6×6×6 k-mesh): from 6 s (bands at 18 k-points) to 7 s (bands at 21 k-points) on 4 vCPUs (AMD EPYC), summing to 26 s.", "Our DFT code, HSE06 single point with band energies (4 atoms, 5×5×5 k-mesh, bands at 3 k-points): 13 s on 16 vCPUs (AMD EPYC).", "Our DFT code, r²SCAN single point with band energies (4 atoms, 6×6×6 k-mesh, bands at 4 k-points): 6 s on 4 vCPUs (Intel Xeon).", "Our DFT code, r²SCAN DFPT Γ-point phonons, permittivity and Born charges with their ground state (4 atoms, 7×7×7 k-mesh, 11×11×11 k-mesh for the density and further k-points of its own for the field's response): 2.2 min on 4 vCPUs (Intel Xeon).", "pydefect, finite-size charge corrections, 9 runs: 2 to 3 s each on 4 vCPUs, summing to 21 s.", "Its runs, timed or not, include those on the perfect crystal, and any on an element, but not those behind its hull of competing phases."]}}